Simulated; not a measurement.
{"formula": "YNi4In6", "space_group": "I-42m", "property": "electric field gradients and quadrupole couplings", "method": {"name": "r²SCAN", "program": "our DFT code", "known_error": "In our tests on 74 crystals, 83 quadrupole couplings of various elements lay typically 10% from the measured ones, and within 25% four times in five, though small ones can be far off."}, "notes": ["The gradients are for atoms at rest. Vzz is the tensor's principal value of largest size. A coupling is the size of eQVzz/h, for the isotope's tabulated quadrupole moment Q (Stone, IAEA, INDC(NDS)-0833, 2021). A site's number counts its element's sites in the structure's order.", "Spin–orbit coupling is left out, which can move the gradients at and beside In. In our tests it moved some heavy elements' by next to nothing, and Bi's in Bi₂Se₃ by over half.", "The gradient at Ni is less sure than the known error says. In our repeats of gradients over 0.3 × 10²¹ V/m² that passed our other checks, our DFT code's and VASP's sizes differed by over a quarter at 17 of 48 sites of Ni and 12 of 44 of Ir, against 4% of all others."], "caution": "Some of these results are doubtful; see the notes after them.", "values": {"sites": {"Y": {"Vzz_1e21_V_per_m2": 6.18, "asymmetry": 0.0}, "Ni": {"Vzz_1e21_V_per_m2": 2.25, "asymmetry": 0.81, "isotope": "61Ni", "quadrupole_coupling_size_MHz": 8.79, "highest_NQR_line_MHz": 4.85}, "In1": {"Vzz_1e21_V_per_m2": -22.8, "asymmetry": 0.99, "isotope": "115In", "quadrupole_coupling_size_MHz": 425, "highest_NQR_line_MHz": 64.9}, "In2": {"Vzz_1e21_V_per_m2": -21.7, "asymmetry": 0.23, "Vzz_axis": "towards a neighbouring Ni", "isotope": "115In", "quadrupole_coupling_size_MHz": 405, "highest_NQR_line_MHz": 67.2}}}, "structure": {"cell": {"a": 6.631, "c": 9.511}, "sites": [["Y", "2a", 0, 0, 0], ["Ni", "8i", 0.1655, 0.1655, 0.4316], ["In", "4c", 0, 0.5, 0], ["In", "8i", 0.1793, 0.1793, 0.7109]], "relaxed_in": "r²SCAN", "starting_structure": "a calculated one from the Alexandria database"}, "ground_state": {"method": "r²SCAN", "program": "our DFT code", "energy_above_hull_meV_per_atom": 0, "magnetic_order": "none"}, "notes_on_the_results": {"notes": ["By Löwdin's projections, In1's p orbital along the axis of Vzz holds 0.91 electrons, and the two across it 0.67 each on average; In2's p orbital along the axis of Vzz holds 0.92 electrons, and the two across it 0.64 each on average. These counts move charge from anions to cations, so they compare only between sites with like neighbours, and to about 0.03 electron. In our tests such counts followed large changes of a gradient, but not always those of about 10%.", "At Y and Ni, a coarser mesh of k-points may change the gradient by up to a quarter, or by 0.04 × 10²¹ V/m² where it is small.", "Where the asymmetry is near 1, Vzz's sign and axis say little."]}, "run_times": {"this_property": ["Our DFT code, r²SCAN single point with electric field gradients (11 atoms, 10×10×10 k-mesh): 21 s on 16 vCPUs (AMD EPYC).", "Our DFT code, r²SCAN single point with electric field gradients (11 atoms, 432 k-points): 36 s on 4 vCPUs (AMD EPYC).", "Our DFT code, r²SCAN single point (11 atoms, 432 k-points): 55 s on 4 vCPUs (AMD EPYC).", "Together these used 12 vCPU-minutes."]}}